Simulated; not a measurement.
{"material": "amorphous Al₈₀Zr₂₀ oxide", "nominal_atomic_percent": {"Al": 30.77, "O": 61.54, "Zr": 7.69}, "how_its_cells_were_made": "The learned potential PET-MAD-S 1.6 cooled 6 melts of about 98 atoms (starting temperature 3100 to 4100 K) at 69 to 90 K/ps, with its pressure corrected to DFT's, to 45% of their starting temperature, and then to 300 K in a few ps. VASP, in r²SCAN+rVV10 without spin, then relaxed each glass's atoms and volume at 0 K. Springs kept the hot anions from pairing. So fast a quench leaves more disorder than a real glass has, and the composition may really crystallise or unmix.", "cell": "Number 1 of 6. One cell's values scatter about the glass's.", "atoms_in_the_cell": {"Al": 30, "O": 61, "Zr": 8}, "structure": {"method": "A learned potential's quench, last relaxed in r²SCAN+rVV10 by our DFT code.", "cubic_cell_side_angstrom": 10.44, "positions_angstrom": {"Al": [[10.37, 4.54, 9.69], [0.18, 1.56, 0.02], [7.03, 3.37, 5.6], [3.88, 1.57, 1.72], [9.68, 7.93, 6.7], [3.2, 9.48, 1.86], [10.03, 4.75, 4.2], [3.04, 1.97, 9.13], [3.31, 10.24, 6.6], [2.37, 3.7, 4.25], [8.37, 5.84, 6.24], [6.05, 2.36, 8.05], [9.36, 7.32, 9.32], [5.49, 6.99, 2.03], [5.16, 3.95, 2.63], [6.83, 2.05, 0.52], [3.16, 6.74, 3.06], [7.66, 3.16, 2.86], [1.26, 8.39, 4.89], [1.75, 0.76, 4.18], [8.26, 10.04, 9.25], [9.31, 0.97, 2.68], [5.76, 4.8, 10.28], [3.3, 2.83, 6.58], [5.25, 10.33, 9.77], [10.21, 3.28, 6.65], [3.82, 7.88, 8.21], [1.99, 7.14, 0.19], [3.28, 5.22, 9.12], [1.91, 5.94, 6.08]], "O": [[0.32, 7.53, 10.31], [5.1, 3.12, 6.71], [10.11, 3.71, 8.26], [6.9, 0.48, 10.1], [2.63, 9.17, 7.83], [0.86, 7.36, 6.3], [8.89, 3.95, 5.6], [8.14, 1.85, 4.05], [9.39, 6.32, 4.8], [8.26, 2.04, 1.57], [6.68, 4.27, 1.57], [6.27, 6.43, 0.54], [2.92, 0.54, 2.83], [2.91, 2.36, 0.48], [6.55, 3.22, 9.59], [0.32, 3.28, 0.47], [9.47, 7.23, 2.34], [7.82, 7.6, 6.08], [1.23, 8.79, 3.17], [3.33, 4.52, 5.53], [4.94, 7.42, 6.72], [2.48, 2.17, 5.05], [2.46, 6.9, 4.62], [2.17, 6.22, 1.73], [1.08, 4.26, 3.2], [9.06, 5.63, 10.23], [8.38, 8.53, 10.15], [0.07, 0.53, 1.39], [6.29, 3.59, 4.0], [9.86, 9.17, 5.37], [10.02, 8.89, 8.14], [6.95, 7.17, 2.95], [2.03, 8.87, 0.77], [8.85, 9.69, 2.75], [2.98, 3.56, 8.27], [7.74, 10.07, 7.53], [4.16, 8.11, 2.45], [6.81, 5.05, 6.26], [2.74, 1.29, 7.35], [7.27, 9.74, 4.9], [1.56, 1.03, 9.47], [0.07, 1.15, 3.98], [4.62, 5.68, 2.92], [2.95, 6.12, 7.5], [4.9, 10.29, 6.05], [9.58, 0.76, 9.28], [8.84, 4.49, 2.88], [1.58, 5.26, 9.91], [3.46, 3.33, 2.82], [10.31, 1.47, 6.67], [0.86, 4.45, 5.69], [2.05, 9.93, 5.4], [4.03, 4.62, 0.34], [7.36, 2.08, 6.78], [3.45, 7.04, 9.71], [5.14, 5.26, 8.62], [5.51, 2.21, 1.74], [5.24, 9.0, 8.66], [4.32, 10.42, 0.82], [4.77, 1.38, 8.91], [9.21, 6.46, 7.72]], "Zr": [[8.62, 0.63, 5.6], [8.39, 8.16, 4.0], [2.11, 4.14, 1.26], [8.14, 5.96, 1.56], [0.76, 0.08, 7.93], [0.03, 8.86, 1.51], [6.27, 9.02, 6.63], [4.88, 5.4, 6.69]]}}, "density": {"method": "The volume that VASP's r²SCAN+rVV10 gave after the learned potential's quench.", "known_error": "It was 4% from the measured density (root mean square) in 45 oxide glasses and dense films.", "g_per_cm3": 3.67}, "thermal_conductivity": {"method": "Calculated by the harmonic theory of Allen and Feldman, in r²SCAN+rVV10 without spin, by our plane-wave PAW DFT code. That relaxed the cell's atoms again at its volume, to 0.003 eV/Å, and found its force constants by perturbation theory, at 500 eV and Γ. They were interpolated to 4×4×4 wavevectors, with the long-ranged forces of the Born charges. A mode's diffusivity sums its couplings to the others by the heat flux, and we gave that sum's delta function a Gaussian's standard deviation of 1.5 meV, which is four spacings of the lower half of the modes. The modes have Bose–Einstein statistics, and the structure is frozen at every temperature. Anharmonicity, the long free paths of sound waves, any electrons' heat and a film's interfaces are left out.", "known_error": "It usually reads low, and it failed its check on films. For about 55 bulk oxide glasses at room temperature, it gave a median 0.8 of the measured value, and 0.65 to 1.1 for eight in ten. About a quarter of those were measured as diffusivities, which we multiplied by our own heat capacities. For 19 oxide and nitride films the median was 0.8 too, but that range was 0.5 to 1.6, and it predicted the changes between one laboratory's films no better than assuming none. In–Zn and In–Ga–Zn oxides read 0.45 to 0.75, and no oxide of Hf or Zr could be checked. Other temperatures are nearly unchecked, and the cold values can be much lower still, as Si₃N₄'s was at 100 K.", "at_300_k_w_per_m_k": 1.24, "along_x_y_and_z_at_300_k_w_per_m_k": [1.14, 1.32, 1.25], "by_temperature_w_per_m_k": {"100 K": 0.5, "150 K": 0.767, "200 K": 0.973, "250 K": 1.13, "300 K": 1.24, "400 K": 1.38, "500 K": 1.46, "600 K": 1.51}}, "dielectric_response": {"method": "Perturbation theory in r²SCAN+rVV10 by our DFT code, on a shifted 2×2×2 mesh, with the ions' part from the harmonic modes at Γ. One soft mode can dominate that part in a cell.", "known_error": "These weren't themselves checked against measurements. In 356 oxide cells both constants were a median 2% above those of a method in VASP, whose static constant erred by about 25% against measured oxides. That one was 1.6 to 1.8 times too high for five of nine films with much La or Zr, and only 0.4 to 0.6 of the four highest measured constants, those of Nb₂O₅, SrTa₂O₆, LaLuO₃ and a bismuth borate.", "electronic_dielectric_constant": 3.18, "static_dielectric_constant": 13.7, "mean_born_charges_e": {"Al": 2.84, "O": -2.0, "Zr": 4.57}}, "run_times": ["r²SCAN+rVV10 relaxation, perturbation theory with a field and Allen–Feldman sums in our DFT code (99 atoms): 364 s on 16 vCPUs (AMD EPYC)."]}